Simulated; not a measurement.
{"formula": "CaYCuTe3", "space_group": "P2_1/m", "property": "surface energy and band edges", "of": {"face": "(0 0 1)", "termination": "2 Te, with Y at 0.14 Å beneath it as cut"}, "method": {"name": "r²SCAN+rVV10 on a slab, with HSE06 for the band edges that are marked so", "program": "dft", "known_error": "In our tests on ten faces, ionisation energies were on average 0.4 eV off in HSE06 and 0.8 in r²SCAN, and up to 1.1 and 1.7 too low (MgO), and seven faces' affinities 0.3 and 0.4 eV off on average, and up to 0.9 and 1.2; the surface energy is untested."}, "notes": ["The cut breaks 5.6 Y–Te (3.13 Å) bonds per nm², for the two new faces together.", "The slab is bare and stoichiometric. A learned potential (PET-OMat) chose its cut and starting positions, from which r²SCAN+rVV10 relaxed it, with its middle held. A reconstruction may have been missed.", "The values leave out spin–orbit coupling.", "The remaining notes are on the crystal's structure and ground state.", "r²SCAN+rVV10 puts Cu's and Ag's filled d levels too high, so such a compound's gap is typically 0.6 to 1.1 eV too narrow, and can close."], "values": {"surface_energy_J_per_m2": 0.42, "ionisation_energy_eV": 4.78, "electron_affinity_eV": 4.2, "ionisation_energy_hse06_eV": 5.1, "electron_affinity_hse06_eV": 4.04, "gap_at_face_eV": 0.58, "tensile_surface_stress_averaged_over_directions_N_per_m": 0.7, "outer_atoms_move_out_from_slab_middle_A": {"Te": {"least": 0.02, "greatest": 0.16}}}, "structure": {"cell": {"a": 8.533, "b": 4.222, "c": 9.896, "beta": 102.46}, "sites": [["Ca", "2e", 0.1953, 0.25, 0.2737], ["Y", "2e", 0.6775, 0.25, 0.1677], ["Cu", "2e", 0.073, 0.25, 0.579], ["Te", "2e", 0.0748, 0.25, 0.8493], ["Te", "2e", 0.5844, 0.25, 0.8435], ["Te", "2e", 0.7567, 0.25, 0.4793]], "relaxed_in": "r²SCAN+rVV10", "starting_structure": "a calculated one from the Alexandria database", "slab": {"atoms": 36, "thickness_A": 29.0, "surface_cell": {"a": 4.22, "b": 8.53, "gamma": 90.0}}}, "ground_state": {"method": "r²SCAN+rVV10", "program": "dft", "energy_above_hull_meV_per_atom": 18, "magnetic_order": "none"}, "run_times": {"this_property": ["The learned potential PET-OMat, first guess at the structure, which DFT may not use (12 atoms): 8 s on 4 vCPUs (AMD EPYC).", "The learned potential PET-OMat, screening and relaxations of candidate slabs, 3 runs (at most 128 atoms): from 46 s (1 face) to 4.9 min (13 faces) on 16 vCPUs, summing to 6.5 min.", "r²SCAN+rVV10 relaxation in a fixed cell, 6 runs (cell with vacuum): from 20 s (24 atoms, 12 k-points, 6 steps) to 92 s (36 atoms, 18 k-points, 6 steps) on 16 vCPUs, summing to 4.0 min.", "r²SCAN+rVV10 single point, 9 runs: from 6 s (12 atoms, 105 k-points) to 42 s (36 atoms, 21 k-points, cell with vacuum) on 16 vCPUs, summing to 2.8 min.", "r²SCAN+rVV10 single point, 3 runs (24 atoms, 8 k-points, cell with vacuum): 35 to 59 s each on 4 vCPUs (Intel Xeon), summing to 2.2 min.", "r²SCAN+rVV10 single point with band energies, 3 runs (36 atoms, cell with vacuum): from 41 s to 71 s (both of those: 21 k-points, bands at 21 k-points) on 16 vCPUs, summing to 2.8 min.", "r²SCAN+rVV10 single point with band energies, 2 runs (12 atoms, bands at 1 k-point): 16 s (48 k-points) and 20 s (70 k-points) on 4 vCPUs (Intel Xeon).", "HSE06 single point with band energies (12 atoms, 48 k-points, bands at 1 k-point): 36 s on 16 vCPUs (Intel Xeon).", "HSE06 single point (12 atoms, 48 k-points): 3.0 min on 16 vCPUs (AMD EPYC).", "HSE06 single point, 3 runs (24 atoms, 8 k-points, cell with vacuum): 40 to 90 s each on 16 vCPUs, summing to 3.4 min.", "Together these used 6.4 vCPU-hours.", "These runs were for 3 cuts of its faces together."]}}